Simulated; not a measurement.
{"formula": "Sr5Au2Bi", "space_group": "I4/mcm", "property": "magnetic moments under pressure", "method": {"name": "r²SCAN, from cells of slightly less and more volume with the shape and atoms relaxed, at 0 K", "program": "dft", "known_error": "In our tests of r²SCAN on three strongly magnetic metals, the net moment's fall with pressure was within 12% of the measured one in two of them, but three times too small in YFe₂, and in 29 crystals whose d ln m/d ln V was 1 or more, another meta-GGA found no magnetic order in half, and typically differed by a factor of two in the rest."}, "notes": ["The values leave out spin–orbit coupling."], "caution": "The crystal's structure or ground state is in some doubt; see the notes after the results.", "values": {"log_moment_slope_with_log_volume": -0.28, "hydrostatic_bulk_modulus_GPa": 29.9}, "structure": {"cell": {"a": 8.489, "c": 15.583}, "sites": [["Sr", "4c", 0, 0, 0], ["Sr", "16l", 0.1688, 0.6688, 0.1376], ["Au", "8h", 0.3763, 0.8763, 0], ["Bi", "4a", 0, 0, 0.25]], "relaxed_in": "r²SCAN", "starting_structure": "a calculated one, made by putting other elements into a structure from the Materials Project or the Crystallography Open Database and relaxing it with the learned potential PET-OMat"}, "ground_state": {"method": "r²SCAN", "program": "dft", "energy_above_hull_meV_per_atom": 23, "magnetic_order": "ferromagnetic"}, "notes_on_the_results": {"notes": ["With 2% less and more volume (steps of 0.02 in ln V), and the shape and atoms relaxed, in the same magnetic order, the pressure changes by +0.62 and −0.58 GPa, which is a bulk modulus of 29.9 GPa. Each 1% of volume changes a by 0.25% and c by 0.49%.", "The integral of the spin density's size, which is 0.09 μB per atom, changes by +0.60% when squeezed and by −0.51% when stretched, so d ln m/d ln V is −0.28. The net moment changes by −0.001 and +0.002 μB per formula unit.", "The remaining notes are on the crystal's structure and ground state.", "DFT often gives a metal weak moments that the real one lacks, so this one's may not be real."]}, "run_times": {"this_property": ["r²SCAN relaxation in a fixed cell, 7 runs (16 atoms, 200 k-points, spin-polarised): from 41 s (1 step) to 86 s (3 steps) on 16 vCPUs (Intel Xeon), summing to 7.3 min."]}}